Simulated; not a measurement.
{"pair": "K–Bi", "atomic_numbers": [19, 83], "series": ["Short-range repulsion between K and another atom", "Short-range repulsion between Bi and another atom"], "about": "The energy of two neutral atoms as they're pushed together, over that of the separate atoms in the same method. It sets how an ion scatters and slows in plasma etching, sputtering and implantation. Each value is that of the lowest electronic state found with the nuclei at rest. A real collision can be too fast to stay in that state, and can eject electrons, and in a solid the neighbours change the last few eV.", "method": "All-electron calculations in PySCF, spin-unrestricted, with scalar relativity (spin-free X2C), Gaussian nuclei, density fitting and no spin–orbit coupling. The basis is Dyall's uncontracted all-electron triple-zeta one, to which we added even-tempered diffuse functions, and d and f functions in its gaps. It has no counterpoise correction. Of the functionals, r²SCAN is the main one, and only ωB97M-V has a term for dispersion.", "search": "At each distance r²SCAN searched the spins and the numbers of filled σ, π, δ and φ orbitals, in the like double-zeta basis, with real orbitals and the symmetry C2v. It moved one electron at a time, tried the neighbouring distances' configurations and orbitals, and tried opposite spins on the two atoms. The other methods ranked up to twelve of its configurations within 2 eV of its lowest, in that basis. Its own lowest few and each of theirs were then run in the triple-zeta basis, where each method gives its lowest. They all start from r²SCAN's orbitals, so they can miss a state that it puts higher or lacks, as where Hartree–Fock would part the two spins further, or slide into another of the same symmetry. No solution's stability was tested, so one may be a saddle point, and too high. For each free atom, up to eight within 2 eV were run in every method. A d-block atom was also run from every high-spin filling of its s and d orbitals, and of their hybrids. Under about 100 eV, Hartree–Fock then made a like search of its own for the pair, and gives the lower of its two results. MP2 and CCSD(T) weren't run on that search's states.", "correlated_methods": "CCSD(T) is unrestricted MP2 in the triple-zeta basis, plus the difference between CCSD(T) and MP2 in the double-zeta one, without its highest empty orbitals. For the pair it's the lowest over the configurations that are lowest in r²SCAN, ωB97M-V or MP2. A run with an amplitude over 0.6 has broken down, and isn't counted, for the pair or for an atom. CCSD(T) also needs the same Hartree–Fock determinant in both bases. So under 100 eV it isn't given where a jump in the difference between their MP2 correlation energies suggests otherwise, as at about 0.2% of points. MP2 and CCSD(T) correlate the outer 30 of the 102 electrons, and are given only at distances where a gap still lies between those and the rest. In MP2 tests of four heavy pairs that freeze shallow shells, that raised the repulsion by up to 4% at 20 to 110 eV, and by up to 16% at a few eV.", "formulas": "ZBL, Kr–C and Molière aren't calculations of this pair. They're the general screened Coulomb formulas that simulators of sputtering and implantation use, with the last two on Firsov's screening length, as in SDTrimSP's manual (Mutzke et al., report IPP 2019-02).", "numerical_checks": "A sample of 89 pairs was searched again, about twice as widely. Atoms with open d shells are the hardest to search, and there is one such atom in 39 of those pairs, and two in 14. Of the sample's 1845 distances, the second search was over 0.05 eV lower at 5 (at worst by 0.08 eV, for Mg–La at 2.2 Å, or 4% of its energy of 2.11 eV), and the first at 4 (at worst by 0.12 eV, for Br–Zr at 2 Å, or 7.1% of its energy of -1.67 eV). At 24 test geometries of 12 pairs, a much finer grid, exact integrals on the same density, and dropping fewer nearly dependent functions each moved r²SCAN's repulsion by at most 0.004 eV, and at most 0.7%.", "lab_check": "This sort of pair hasn't been checked against measurements, which we have only for pairs of noble gases. Pairs of noble gases missed our check against 26 curves of 14 pairs, which were fitted to the scattering of fast beams between 1954 and 1974, and mostly come from one review (Leonas, Sov. Phys. Usp. 15, 266 (1973)). At the middles of those curves, from 0.4 to 78 eV, r²SCAN's closest approach is off by a mean 5.4% (the mark was 5%, the signed mean is +3.7% and the worst 13%), CCSD(T)'s by 5.4% and the ZBL formula's by 9.7%. In its changes between pairs, of a mean 0.61 Å, r²SCAN is off by 21% (the mark was a third), with the right sign in 219 of the 222 over 0.1 Å.", "doubts": ["All the methods lack spin–orbit coupling, which is strong in Bi. In rough tests of six pairs with W, Pt, Pb or Bi (smeared r²SCAN without spin, in the double-zeta basis), it raised the repulsion by 8 to 48% at 2 to 5 eV, and moved it by up to 5% near 35 eV, and by at most 0.6% over 200 eV. So the last few eV are probably too low, and the free atom's spin needn't be the real one's."], "free_atoms_in_r²SCAN": {"K": {"spin": 1, "highest_filled_level_eV": -2.59}, "Bi": {"spin": 3, "highest_filled_level_eV": -5.56}}, "energies_eV": [{"distance_Å": 0.3, "r²SCAN": 9062.4, "LDA": 9040.6, "PBE0": 9057.9, "ωB97M-V": 9062.7, "Hartree–Fock": 9077.4, "ZBL": 9637.9, "Kr–C": 8866.3, "Molière": 9467.0}, {"distance_Å": 0.35, "r²SCAN": 6114.9, "LDA": 6095.6, "PBE0": 6111.1, "ωB97M-V": 6115.3, "Hartree–Fock": 6129.5, "ZBL": 6456.0, "Kr–C": 5910.0, "Molière": 6608.3}, {"distance_Å": 0.4, "r²SCAN": 4236.0, "LDA": 4220.1, "PBE0": 4233.3, "ωB97M-V": 4236.8, "Hartree–Fock": 4249.1, "MP2": 4239.6, "CCSD(T)": 4241.2, "ZBL": 4476.1, "Kr–C": 4068.8, "Molière": 4755.4}, {"distance_Å": 0.45, "r²SCAN": 3012.9, "LDA": 2999.5, "PBE0": 3010.9, "ωB97M-V": 3013.9, "Hartree–Fock": 3024.4, "MP2": 3015.6, "CCSD(T)": 3017.1, "ZBL": 3190.0, "Kr–C": 2875.3, "Molière": 3496.9}, {"distance_Å": 0.5, "r²SCAN": 2207.2, "LDA": 2195.3, "PBE0": 2205.7, "ωB97M-V": 2208.4, "Hartree–Fock": 2218.4, "MP2": 2210.0, "CCSD(T)": 2211.4, "ZBL": 2325.0, "Kr–C": 2076.3, "Molière": 2612.7}, {"distance_Å": 0.6, "r²SCAN": 1266.6, "LDA": 1256.7, "PBE0": 1265.4, "ωB97M-V": 1267.4, "Hartree–Fock": 1275.9, "MP2": 1269.4, "CCSD(T)": 1270.4, "ZBL": 1301.3, "Kr–C": 1140.3, "Molière": 1508.4}, {"distance_Å": 0.7, "r²SCAN": 751.9, "LDA": 744.2, "PBE0": 750.8, "ωB97M-V": 752.7, "Hartree–Fock": 759.4, "MP2": 754.0, "CCSD(T)": 754.7, "ZBL": 767.6, "Kr–C": 660.4, "Molière": 898.4}, {"distance_Å": 0.8, "r²SCAN": 464.5, "LDA": 458.4, "PBE0": 463.7, "ωB97M-V": 465.2, "Hartree–Fock": 470.9, "MP2": 465.9, "CCSD(T)": 466.6, "ZBL": 470.8, "Kr–C": 397.5, "Molière": 546.8}, {"distance_Å": 0.9, "r²SCAN": 300.4, "LDA": 295.5, "PBE0": 299.8, "ωB97M-V": 300.8, "Hartree–Fock": 306.2, "MP2": 301.1, "CCSD(T)": 301.7, "ZBL": 297.7, "Kr–C": 246.1, "Molière": 338.2}, {"distance_Å": 1.0, "r²SCAN": 200.4, "LDA": 196.1, "PBE0": 199.8, "ωB97M-V": 200.6, "Hartree–Fock": 205.8, "MP2": 200.7, "CCSD(T)": 201.4, "ZBL": 193.1, "Kr–C": 155.7, "Molière": 211.8}, {"distance_Å": 1.1, "r²SCAN": 136.7, "LDA": 132.9, "PBE0": 136.2, "ωB97M-V": 136.9, "Hartree–Fock": 141.9, "MP2": 136.9, "CCSD(T)": 137.7, "ZBL": 128.1, "Kr–C": 100.0, "Molière": 134.0}, {"distance_Å": 1.2, "r²SCAN": 94.32, "LDA": 91.05, "PBE0": 94.01, "ωB97M-V": 94.54, "Hartree–Fock": 99.24, "MP2": 94.59, "CCSD(T)": 95.28, "ZBL": 86.59, "Kr–C": 65.05, "Molière": 85.49}, {"distance_Å": 1.3, "r²SCAN": 65.4, "LDA": 62.55, "PBE0": 65.18, "ωB97M-V": 65.59, "Hartree–Fock": 69.93, "MP2": 65.69, "CCSD(T)": 66.29, "ZBL": 59.6, "Kr–C": 42.71, "Molière": 54.92}, {"distance_Å": 1.4, "r²SCAN": 45.43, "LDA": 42.94, "PBE0": 45.27, "ωB97M-V": 45.55, "Hartree–Fock": 49.5, "MP2": 45.72, "CCSD(T)": 46.22, "ZBL": 41.69, "Kr–C": 28.26, "Molière": 35.49}, {"distance_Å": 1.5, "r²SCAN": 31.6, "LDA": 29.42, "PBE0": 31.49, "ωB97M-V": 31.66, "Hartree–Fock": 35.26, "MP2": 31.9, "CCSD(T)": 32.29, "ZBL": 29.6, "Kr–C": 18.81, "Molière": 23.05}, {"distance_Å": 1.6, "r²SCAN": 22.04, "LDA": 20.11, "PBE0": 21.96, "ωB97M-V": 22.05, "Hartree–Fock": 25.34, "MP2": 22.33, "CCSD(T)": 22.64, "ZBL": 21.3, "Kr–C": 12.59, "Molière": 15.04}, {"distance_Å": 1.8, "r²SCAN": 10.85, "LDA": 9.287, "PBE0": 10.8, "ωB97M-V": 10.77, "Hartree–Fock": 13.59, "MP2": 11.12, "CCSD(T)": 11.3, "ZBL": 11.43, "Kr–C": 5.707, "Molière": 6.475}, {"distance_Å": 2.0, "r²SCAN": 5.45, "LDA": 4.152, "PBE0": 5.413, "ωB97M-V": 5.281, "Hartree–Fock": 7.76, "MP2": 5.686, "CCSD(T)": 5.768, "ZBL": 6.379, "Kr–C": 2.622, "Molière": 2.822}, {"distance_Å": 2.2, "r²SCAN": 2.836, "LDA": 1.737, "PBE0": 2.795, "ωB97M-V": 2.584, "Hartree–Fock": 4.752, "MP2": 3.031, "CCSD(T)": 3.028, "ZBL": 3.671, "Kr–C": 1.217, "Molière": 1.243}, {"distance_Å": 2.4, "r²SCAN": 1.098, "LDA": 0.408, "PBE0": 1.135, "ωB97M-V": 1.033, "Hartree–Fock": 2.587, "MP2": 1.385, "CCSD(T)": 1.412, "ZBL": 2.163, "Kr–C": 0.57, "Molière": 0.552}, {"distance_Å": 2.6, "r²SCAN": 0.075, "LDA": -0.468, "PBE0": 0.127, "ωB97M-V": -0.008, "Hartree–Fock": 1.366, "MP2": 0.359, "CCSD(T)": 0.355, "ZBL": 1.298, "Kr–C": 0.269, "Molière": 0.247}, {"distance_Å": 2.8, "r²SCAN": -0.491, "LDA": -1.08, "PBE0": -0.529, "ωB97M-V": -0.661, "Hartree–Fock": 0.668, "MP2": -0.326, "CCSD(T)": -0.348, "ZBL": 0.789, "Kr–C": 0.127, "Molière": 0.111}, {"distance_Å": 3.0, "r²SCAN": -0.912, "LDA": -1.41, "PBE0": -0.931, "ωB97M-V": -1.065, "Hartree–Fock": 0.157, "MP2": -0.715, "CCSD(T)": -0.758, "ZBL": 0.485, "Kr–C": 0.061, "Molière": 0.05}], "closest_approach": {"about": "The turning point of a head-on collision with that energy in the centre-of-mass frame, by interpolating each method's energies.", "values": [{"energy_eV": 1, "distance_Å": {"r²SCAN": 2.415, "LDA": 2.299, "PBE0": 2.422, "ωB97M-V": 2.405, "Hartree–Fock": 2.696, "MP2": 2.465, "CCSD(T)": 2.468, "ZBL": 2.704, "Kr–C": 2.252, "Molière": 2.253}, "formulas'_errors_in_%_of_r²SCAN's_distance": {"ZBL": 12.0, "Kr–C": -6.8, "Molière": -6.7}, "of_the_methods_but_Hartree–Fock": {"spread_in_%_of_r²SCAN's_distance": 7.0, "against_ZBL": "all stop the atoms closer together"}}, {"energy_eV": 3, "distance_Å": {"r²SCAN": 2.185, "LDA": 2.079, "PBE0": 2.18, "ωB97M-V": 2.16, "Hartree–Fock": 2.353, "MP2": 2.203, "CCSD(T)": 2.203, "ZBL": 2.275, "Kr–C": 1.965, "Molière": 1.985}, "formulas'_errors_in_%_of_r²SCAN's_distance": {"ZBL": 4.2, "Kr–C": -10.0, "Molière": -9.1}, "of_the_methods_but_Hartree–Fock": {"spread_in_%_of_r²SCAN's_distance": 5.7, "against_ZBL": "all stop the atoms closer together"}}, {"energy_eV": 10, "distance_Å": {"r²SCAN": 1.824, "LDA": 1.781, "PBE0": 1.822, "ωB97M-V": 1.821, "Hartree–Fock": 1.906, "MP2": 1.831, "CCSD(T)": 1.836, "ZBL": 1.845, "Kr–C": 1.658, "Molière": 1.696}, "formulas'_errors_in_%_of_r²SCAN's_distance": {"ZBL": 1.2, "Kr–C": -9.1, "Molière": -7.0}, "of_the_methods_but_Hartree–Fock": {"spread_in_%_of_r²SCAN's_distance": 3.0, "against_ZBL": "all stop the atoms closer together"}}, {"energy_eV": 30, "distance_Å": {"r²SCAN": 1.514, "LDA": 1.495, "PBE0": 1.513, "ωB97M-V": 1.515, "Hartree–Fock": 1.549, "MP2": 1.517, "CCSD(T)": 1.521, "ZBL": 1.496, "Kr–C": 1.385, "Molière": 1.439}, "formulas'_errors_in_%_of_r²SCAN's_distance": {"ZBL": -1.2, "Kr–C": -8.5, "Molière": -5.0}, "of_the_methods_but_Hartree–Fock": {"spread_in_%_of_r²SCAN's_distance": 1.7, "against_ZBL": "they disagree on the sign"}}, {"energy_eV": 100, "distance_Å": {"r²SCAN": 1.184, "LDA": 1.175, "PBE0": 1.183, "ωB97M-V": 1.185, "Hartree–Fock": 1.198, "MP2": 1.185, "CCSD(T)": 1.187, "ZBL": 1.163, "Kr–C": 1.1, "Molière": 1.165}, "formulas'_errors_in_%_of_r²SCAN's_distance": {"ZBL": -1.8, "Kr–C": -7.1, "Molière": -1.6}, "of_the_methods_but_Hartree–Fock": {"spread_in_%_of_r²SCAN's_distance": 1.0, "against_ZBL": "all stop the atoms farther apart"}}, {"energy_eV": 300, "distance_Å": {"r²SCAN": 0.9, "LDA": 0.896, "PBE0": 0.9, "ωB97M-V": 0.901, "Hartree–Fock": 0.905, "MP2": 0.901, "CCSD(T)": 0.901, "ZBL": 0.898, "Kr–C": 0.858, "Molière": 0.925}, "formulas'_errors_in_%_of_r²SCAN's_distance": {"ZBL": -0.2, "Kr–C": -4.7, "Molière": 2.8}, "of_the_methods_but_Hartree–Fock": {"spread_in_%_of_r²SCAN's_distance": 0.5, "against_ZBL": "they disagree on the sign"}}, {"energy_eV": 1000, "distance_Å": {"r²SCAN": 0.644, "LDA": 0.643, "PBE0": 0.644, "ωB97M-V": 0.645, "Hartree–Fock": 0.646, "MP2": 0.645, "CCSD(T)": 0.645, "ZBL": 0.649, "Kr–C": 0.623, "Molière": 0.679}, "formulas'_errors_in_%_of_r²SCAN's_distance": {"ZBL": 0.7, "Kr–C": -3.3, "Molière": 5.3}, "of_the_methods_but_Hartree–Fock": {"spread_in_%_of_r²SCAN's_distance": 0.4, "against_ZBL": "all stop the atoms closer together"}}, {"energy_eV": 3000, "distance_Å": {"r²SCAN": 0.4507, "LDA": 0.45, "PBE0": 0.4506, "ωB97M-V": 0.4507, "Hartree–Fock": 0.4513, "MP2": 0.4508, "CCSD(T)": 0.4509, "ZBL": 0.4595, "Kr–C": 0.4437, "Molière": 0.476}, "formulas'_errors_in_%_of_r²SCAN's_distance": {"ZBL": 2.0, "Kr–C": -1.5, "Molière": 5.6}, "of_the_methods_but_Hartree–Fock": {"spread_in_%_of_r²SCAN's_distance": 0.2, "against_ZBL": "all stop the atoms closer together"}}]}, "momentum_transfer_cross_section": {"about": "The classical scattering integral of 1 − cos θ over the impact area, at that energy in the centre-of-mass frame, by our own quadrature. A calculated curve counts only where it's positive, so the pair's attraction is left out. The nuclear stopping is the energy that the moving atom loses to one at rest, integrated over the impact area, and so is that area times half its loss in a head-on collision. It's for the elements' mean masses, and leaves out electronic stopping.", "values": [{"energy_eV": 100, "area_Å²": {"r²SCAN": 5.16, "LDA": 5.07, "PBE0": 5.15, "ωB97M-V": 5.17, "Hartree–Fock": 5.29, "MP2": 5.16, "CCSD(T)": 5.18, "ZBL": 4.94, "Kr–C": 4.38, "Molière": 4.84}, "formulas'_errors_in_%_of_r²SCAN's_area": {"ZBL": -4.3, "Kr–C": -15.1, "Molière": -6.1}, "nuclear_stopping": {"K on Bi": {"energy_in_the_laboratory_eV": 119, "eV_Å²": {"r²SCAN": 163.0, "ZBL": 156.0}}, "Bi on K": {"energy_in_the_laboratory_eV": 634, "eV_Å²": {"r²SCAN": 869.0, "ZBL": 832.0}}}}, {"energy_eV": 300, "area_Å²": {"r²SCAN": 3.09, "LDA": 3.06, "PBE0": 3.09, "ωB97M-V": 3.09, "Hartree–Fock": 3.13, "MP2": 3.09, "CCSD(T)": 3.1, "ZBL": 3.02, "Kr–C": 2.75, "Molière": 3.15}, "formulas'_errors_in_%_of_r²SCAN's_area": {"ZBL": -2.4, "Kr–C": -11.2, "Molière": 1.9}, "nuclear_stopping": {"K on Bi": {"energy_in_the_laboratory_eV": 356, "eV_Å²": {"r²SCAN": 292.0, "ZBL": 285.0}}, "Bi on K": {"energy_in_the_laboratory_eV": 1903, "eV_Å²": {"r²SCAN": 1560.0, "ZBL": 1530.0}}}}, {"energy_eV": 1000, "area_Å²": {"r²SCAN": 1.62, "LDA": 1.61, "PBE0": 1.62, "ωB97M-V": 1.62, "Hartree–Fock": 1.63, "MP2": 1.62, "CCSD(T)": 1.62, "ZBL": 1.63, "Kr–C": 1.5, "Molière": 1.78}, "formulas'_errors_in_%_of_r²SCAN's_area": {"ZBL": 0.8, "Kr–C": -7.2, "Molière": 9.8}, "nuclear_stopping": {"K on Bi": {"energy_in_the_laboratory_eV": 1187, "eV_Å²": {"r²SCAN": 511.0, "ZBL": 515.0}}, "Bi on K": {"energy_in_the_laboratory_eV": 6345, "eV_Å²": {"r²SCAN": 2730.0, "ZBL": 2750.0}}}}, {"energy_eV": 3000, "area_Å²": {"r²SCAN": 0.831, "LDA": 0.828, "PBE0": 0.831, "ωB97M-V": 0.831, "Hartree–Fock": 0.833, "MP2": 0.832, "CCSD(T)": 0.832, "ZBL": 0.854, "Kr–C": 0.794, "Molière": 0.933}, "formulas'_errors_in_%_of_r²SCAN's_area": {"ZBL": 2.8, "Kr–C": -4.5, "Molière": 12.3}, "nuclear_stopping": {"K on Bi": {"energy_in_the_laboratory_eV": 3561, "eV_Å²": {"r²SCAN": 786.0, "ZBL": 808.0}}, "Bi on K": {"energy_in_the_laboratory_eV": 19035, "eV_Å²": {"r²SCAN": 4200.0, "ZBL": 4320.0}}}}]}, "electronic_states": {"about": "In r²SCAN. The screening is the energy as a share of the bare nuclei's repulsion. The spin is the excess of electrons with one spin over those with the other, or 2S. Where S² is well over S(S + 1), the determinant mixes several spin states, and its spin needn't be the true ground state's. Other methods' spins are given where their lowest configuration's differs. A dipole is positive if the second atom's end is. The next configuration's energy is over the lowest's, and is given only where one that was run lies within 1 eV. It has to differ in its numbers of σ, π, δ or φ electrons, or of doubly filled orbitals.", "values": [{"distance_Å": 0.3, "screening": 0.12, "electrons": "36 σ, 42 π, 20 δ, 4 φ", "spin": 2, "S²": 2.01, "highest_filled_level_eV": -4.45, "dipole_D": 3.49, "starts_tried": 10}, {"distance_Å": 0.35, "screening": 0.0942, "electrons": "36 σ, 42 π, 20 δ, 4 φ", "spin": 2, "S²": 2.02, "highest_filled_level_eV": -4.38, "dipole_D": 3.5, "starts_tried": 14}, {"distance_Å": 0.4, "screening": 0.0746, "electrons": "36 σ, 42 π, 20 δ, 4 φ", "spin": 2, "S²": 2.01, "highest_filled_level_eV": -3.42, "dipole_D": 0.39, "starts_tried": 11}, {"distance_Å": 0.45, "screening": 0.0597, "electrons": "36 σ, 42 π, 20 δ, 4 φ", "spin": 2, "S²": 2.01, "highest_filled_level_eV": -2.91, "dipole_D": -2.06, "next_configuration_eV": 1.0, "starts_tried": 18}, {"distance_Å": 0.5, "screening": 0.0486, "electrons": "36 σ, 42 π, 20 δ, 4 φ", "spin": 2, "S²": 2.02, "highest_filled_level_eV": -2.93, "dipole_D": -2.56, "starts_tried": 22}, {"distance_Å": 0.6, "screening": 0.0335, "electrons": "38 σ, 41 π, 19 δ, 4 φ", "spin": 2, "S²": 2.01, "highest_filled_level_eV": -3.18, "dipole_D": -3.67, "spin_in_other_methods": {"Hartree–Fock": 4}, "next_configuration_eV": 0.45, "starts_tried": 19}, {"distance_Å": 0.7, "screening": 0.0232, "electrons": "38 σ, 42 π, 18 δ, 4 φ", "spin": 4, "S²": 6.01, "highest_filled_level_eV": -3.72, "dipole_D": -1.78, "starts_tried": 19}, {"distance_Å": 0.8, "screening": 0.0164, "electrons": "38 σ, 42 π, 18 δ, 4 φ", "spin": 4, "S²": 6.01, "highest_filled_level_eV": -2.83, "dipole_D": -0.76, "next_configuration_eV": 0.76, "starts_tried": 22}, {"distance_Å": 0.9, "screening": 0.0119, "electrons": "38 σ, 43 π, 17 δ, 4 φ", "spin": 2, "S²": 2.01, "highest_filled_level_eV": -3.47, "dipole_D": -1.91, "spin_in_other_methods": {"ωB97M-V": 0, "MP2": 0, "CCSD(T)": 0}, "next_configuration_eV": 0.22, "starts_tried": 15}, {"distance_Å": 1.0, "screening": 0.00882, "electrons": "38 σ, 44 π, 16 δ, 4 φ", "spin": 0, "S²": 0.0, "highest_filled_level_eV": -4.33, "dipole_D": -4.17, "next_configuration_eV": 0.87, "starts_tried": 11}, {"distance_Å": 1.1, "screening": 0.00662, "electrons": "38 σ, 44 π, 16 δ, 4 φ", "spin": 0, "S²": 0.0, "highest_filled_level_eV": -4.27, "dipole_D": -5.17, "starts_tried": 11}, {"distance_Å": 1.2, "screening": 0.00498, "electrons": "38 σ, 44 π, 16 δ, 4 φ", "spin": 0, "S²": 0.0, "highest_filled_level_eV": -4.16, "dipole_D": -5.9, "starts_tried": 14}, {"distance_Å": 1.3, "screening": 0.00374, "electrons": "38 σ, 44 π, 16 δ, 4 φ", "spin": 0, "S²": 0.0, "highest_filled_level_eV": -4.04, "dipole_D": -6.31, "starts_tried": 14}, {"distance_Å": 1.4, "screening": 0.0028, "electrons": "38 σ, 44 π, 16 δ, 4 φ", "spin": 0, "S²": 0.0, "highest_filled_level_eV": -3.95, "dipole_D": -6.46, "starts_tried": 14}, {"distance_Å": 1.5, "screening": 0.00209, "electrons": "38 σ, 44 π, 16 δ, 4 φ", "spin": 0, "S²": 0.0, "highest_filled_level_eV": -3.87, "dipole_D": -6.48, "starts_tried": 10}, {"distance_Å": 1.6, "screening": 0.00155, "electrons": "38 σ, 44 π, 16 δ, 4 φ", "spin": 0, "S²": 0.0, "highest_filled_level_eV": -3.82, "dipole_D": -6.44, "starts_tried": 10}, {"distance_Å": 1.8, "screening": 0.00086, "electrons": "38 σ, 44 π, 16 δ, 4 φ", "spin": 0, "S²": 0.0, "highest_filled_level_eV": -3.75, "dipole_D": -6.41, "starts_tried": 10}, {"distance_Å": 2.0, "screening": 0.00048, "electrons": "38 σ, 44 π, 16 δ, 4 φ", "spin": 0, "S²": 0.0, "highest_filled_level_eV": -3.68, "dipole_D": -6.52, "next_configuration_eV": 0.91, "starts_tried": 10}, {"distance_Å": 2.2, "screening": 0.000275, "electrons": "38 σ, 44 π, 16 δ, 4 φ", "spin": 0, "S²": 0.0, "highest_filled_level_eV": -3.6, "dipole_D": -6.84, "spin_in_other_methods": {"Hartree–Fock": 2}, "next_configuration_eV": 0.15, "starts_tried": 16}, {"distance_Å": 2.4, "screening": 0.000116, "electrons": "39 σ, 43 π, 16 δ, 4 φ", "spin": 2, "S²": 2.01, "highest_filled_level_eV": -3.22, "dipole_D": -7.47, "next_configuration_eV": 0.49, "starts_tried": 17}, {"distance_Å": 2.6, "screening": 8.54e-06, "electrons": "39 σ, 43 π, 16 δ, 4 φ", "spin": 2, "S²": 2.01, "highest_filled_level_eV": -3.03, "dipole_D": -8.17, "next_configuration_eV": 0.23, "starts_tried": 18}, {"distance_Å": 2.8, "screening": -6.05e-05, "electrons": "40 σ, 42 π, 16 δ, 4 φ", "spin": 2, "S²": 2.02, "highest_filled_level_eV": -3.09, "dipole_D": -7.66, "next_configuration_eV": 0.05, "starts_tried": 18}, {"distance_Å": 3.0, "screening": -0.00012, "electrons": "40 σ, 42 π, 16 δ, 4 φ", "spin": 2, "S²": 2.02, "highest_filled_level_eV": -3.12, "dipole_D": -8.24, "next_configuration_eV": 0.24, "starts_tried": 18}]}, "convergence_with_the_basis": [{"distance_Å": 0.45, "r²SCAN_eV": {"double_zeta": 3049.5, "triple_zeta": 3012.9, "quadruple_zeta": 3009.2}, "triple_over_quadruple_in_%": 0.1}, {"distance_Å": 0.9, "r²SCAN_eV": {"double_zeta": 308.3, "triple_zeta": 300.4, "quadruple_zeta": 299.5}, "triple_over_quadruple_in_%": 0.3}, {"distance_Å": 1.5, "r²SCAN_eV": {"double_zeta": 32.3, "triple_zeta": 31.6, "quadruple_zeta": 31.45}, "triple_over_quadruple_in_%": 0.5}, {"distance_Å": 2.2, "r²SCAN_eV": {"double_zeta": 2.95, "triple_zeta": 2.836, "quadruple_zeta": 2.795}, "triple_over_quadruple_in_%": 1.5}], "against_VASP": {"about": "How close VASP's PAW files can come. These are other runs than those above: r²SCAN without spin and with Fermi smearing of 0.3 eV, for the pair and its atoms, so that both codes treat spin and occupations alike. The values are free energies. VASP had its PBE-made files, a cubic box of 11 Å and the stated cutoff. Its error is against PySCF with all electrons, and includes those of its frozen cores, its overlapping spheres, its cutoff and its box, and that of PySCF's basis. The box's reached 3.5% in tests with Cs, at 3 eV. VASP's error is given as a percentage only where the all-electron repulsion is over 3 eV. A null is a run that didn't converge or finish, as VASP's may not where its spheres overlap far.", "values": [{"distance_Å": 1.0, "all_electrons_eV": 199.6, "VASP_eV": {"K_pv and Bi at 400 eV": 23.48, "K_sv and Bi_d at 400 eV": 148.4, "K_sv_GW and Bi_sv_GW at 900 eV": 227.0}, "error_in_%": {"K_pv and Bi at 400 eV": -88.2, "K_sv and Bi_d at 400 eV": -25.6, "K_sv_GW and Bi_sv_GW at 900 eV": 13.8}}, {"distance_Å": 1.1, "all_electrons_eV": 136.0, "VASP_eV": {"K_pv and Bi at 400 eV": 15.43, "K_sv and Bi_d at 400 eV": 102.6, "K_sv_GW and Bi_sv_GW at 900 eV": 151.1}, "error_in_%": {"K_pv and Bi at 400 eV": -88.7, "K_sv and Bi_d at 400 eV": -24.5, "K_sv_GW and Bi_sv_GW at 900 eV": 11.1}}, {"distance_Å": 1.2, "all_electrons_eV": 93.68, "VASP_eV": {"K_pv and Bi at 400 eV": 12.12, "K_sv and Bi_d at 400 eV": 74.56, "K_sv_GW and Bi_sv_GW at 900 eV": 100.4}, "error_in_%": {"K_pv and Bi at 400 eV": -87.1, "K_sv and Bi_d at 400 eV": -20.4, "K_sv_GW and Bi_sv_GW at 900 eV": 7.2}}, {"distance_Å": 1.3, "all_electrons_eV": 64.77, "VASP_eV": {"K_pv and Bi at 400 eV": 11.05, "K_sv and Bi_d at 400 eV": 55.23, "K_sv_GW and Bi_sv_GW at 900 eV": 67.23}, "error_in_%": {"K_pv and Bi at 400 eV": -82.9, "K_sv and Bi_d at 400 eV": -14.7, "K_sv_GW and Bi_sv_GW at 900 eV": 3.8}}, {"distance_Å": 1.4, "all_electrons_eV": 44.79, "VASP_eV": {"K_pv and Bi at 400 eV": 10.7, "K_sv and Bi_d at 400 eV": 40.72, "K_sv_GW and Bi_sv_GW at 900 eV": 45.57}, "error_in_%": {"K_pv and Bi at 400 eV": -76.1, "K_sv and Bi_d at 400 eV": -9.1, "K_sv_GW and Bi_sv_GW at 900 eV": 1.7}}, {"distance_Å": 1.5, "all_electrons_eV": 30.96, "VASP_eV": {"K_pv and Bi at 400 eV": 10.3, "K_sv and Bi_d at 400 eV": 29.65, "K_sv_GW and Bi_sv_GW at 900 eV": 31.2}, "error_in_%": {"K_pv and Bi at 400 eV": -66.7, "K_sv and Bi_d at 400 eV": -4.3, "K_sv_GW and Bi_sv_GW at 900 eV": 0.7}}, {"distance_Å": 1.6, "all_electrons_eV": 21.4, "VASP_eV": {"K_pv and Bi at 400 eV": 9.565, "K_sv and Bi_d at 400 eV": 21.28, "K_sv_GW and Bi_sv_GW at 900 eV": 21.46}, "error_in_%": {"K_pv and Bi at 400 eV": -55.3, "K_sv and Bi_d at 400 eV": -0.6, "K_sv_GW and Bi_sv_GW at 900 eV": 0.3}}, {"distance_Å": 1.8, "all_electrons_eV": 10.2, "VASP_eV": {"K_pv and Bi at 400 eV": 7.136, "K_sv and Bi_d at 400 eV": 10.58, "K_sv_GW and Bi_sv_GW at 900 eV": 10.22}, "error_in_%": {"K_pv and Bi at 400 eV": -30.0, "K_sv and Bi_d at 400 eV": 3.7, "K_sv_GW and Bi_sv_GW at 900 eV": 0.3}}, {"distance_Å": 2.0, "all_electrons_eV": 4.742, "VASP_eV": {"K_pv and Bi at 400 eV": 4.378, "K_sv and Bi_d at 400 eV": 5.009, "K_sv_GW and Bi_sv_GW at 900 eV": 4.792}, "error_in_%": {"K_pv and Bi at 400 eV": -7.7, "K_sv and Bi_d at 400 eV": 5.6, "K_sv_GW and Bi_sv_GW at 900 eV": 1.1}}, {"distance_Å": 2.2, "all_electrons_eV": 1.937, "VASP_eV": {"K_pv and Bi at 400 eV": 2.122, "K_sv and Bi_d at 400 eV": 2.098, "K_sv_GW and Bi_sv_GW at 900 eV": 1.996}}]}, "run_times": ["a free atom's levels in PySCF, in r²SCAN and then Hartree–Fock, to choose its frozen core, 2 runs (1 atoms): 3 to 11 s each on 16 vCPUs (AMD EPYC, Intel Xeon).", "all-electron runs of a free atom in PySCF: a search of its configurations in r²SCAN, and then LDA, PBE0, ωB97M-V, Hartree–Fock, MP2 and CCSD(T), 2 runs (1 atoms): 12 to 87 s each on 16 vCPUs (AMD EPYC).", "all-electron runs of the pair at each distance in PySCF: a search of its configurations in r²SCAN, and then LDA, PBE0, ωB97M-V, Hartree–Fock, MP2 and CCSD(T) (2 atoms): 4,519 s on 32 vCPUs (AMD EPYC).", "a search of the pair's configurations, in all-electron Hartree–Fock in PySCF (2 atoms): 2,021 s on 32 vCPUs (Intel Xeon).", "all-electron r²SCAN single points without spin in PySCF, of the pair and its atoms (2 atoms): 182 s on 16 vCPUs (AMD EPYC)."]}